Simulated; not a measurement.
{"formula": "Bi2Te2Se", "space_group": "R-3m", "property": "core-level binding energy in X-ray photoemission", "of": {"line": "Se 3d5/2"}, "method": {"name": "HSE06 without the valence electrons' spin–orbit coupling, with a core electron taken out of one atom in a supercell of 45 atoms, and the valence electrons relaxed (ΔSCF)", "program": "dft", "known_error": "In our tests without moments, this calculation in HSE06 put 15 measured lines of elements past Ti too low by 0.4 to 2.8 eV, so only differences between one element's crystals should be set against measurements."}, "notes": ["The hole leaves the supercell charged. The DFT code adds 0.09 eV for its periodic images, with the electrons' permittivity of 14.4 to 22.7 that it gives in r²SCAN.", "Counted from the valence band's top, an energy tells as much of that top as of the atom's charge, and a spectrum that is counted from the Fermi level would lie higher.", "If the valence band's top is mainly of the p states of Te, spin–orbit coupling would raise it, and the energy with it, by tenths of an eV.", "The energies are the calculation's own, with no measured line to set their scale. In the supercell, the DFT code's search for a lower state of the electrons was off. Satellites, vibrations and surfaces are left out.", "The remaining notes are on the crystal's structure and ground state.", "The ground state's two gaps alone don't show whether spin–orbit coupling has inverted the bands.", "Without spin–orbit coupling, the gap in r²SCAN+rVV10 of a compound of Pb, Bi or Po can be far wider than the real one, as it is in PbTe and Bi₂Te₃.", "With spin–orbit coupling a gap in r²SCAN+rVV10 is usually too narrow, unless the bands are inverted, so it needn't be nearer the real one than the gap without."], "structure": {"cell": {"a": 4.302, "c": 30.935}, "sites": [["Bi", "6c", 0, 0, 0.3931], ["Te", "6c", 0, 0, 0.2168], ["Se", "3a", 0, 0, 0]], "relaxed_in": "r²SCAN+rVV10", "starting_structure": "a calculated one from the Materials Project"}, "values": {"binding_energy_from_the_valence_band_top_eV": 52.48, "counted_from": "the valence band's top"}, "ground_state": {"method": "r²SCAN+rVV10", "program": "dft", "energy_above_hull_meV_per_atom": 0, "magnetic_order": "none"}, "notes_on_the_results": {"notes": ["The same calculation in plain r²SCAN gives 53.62 eV. Part of that difference is the core's own, and alike in all of the element's crystals."]}, "run_times": {"this_property": ["HSE06 single point (5 atoms, 54 k-points): 22 s on 16 vCPUs (AMD EPYC).", "r²SCAN DFPT permittivity and Born charges with their ground state (5 atoms, 242 k-points, 4,840-point k-mesh for the field's response in a reduced basis): 7.0 min on 32 vCPUs (AMD EPYC).", "pydefect, image-charge correction: 2 s on 4 vCPUs (Intel Xeon).", "HSE06 ΔSCF core-level binding energy from a ground state and a spin-polarised core-hole run (45 atoms, 6 k-points): 35 min on 32 vCPUs (Intel Xeon).", "r²SCAN+rVV10 single point (5 atoms, 54 k-points): 13 s on 4 vCPUs (AMD EPYC).", "r²SCAN single point (5 atoms, 54 k-points): 5 s on 4 vCPUs (AMD EPYC).", "r²SCAN ΔSCF core-level binding energy from a ground state and a spin-polarised core-hole run (45 atoms, 6 k-points): 55 s on 16 vCPUs (AMD EPYC).", "Together these used 22 vCPU-hours."]}}